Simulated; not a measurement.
{"formula": "CoCr2O4", "space_group": "Fd-3m", "property": "relaxed structure and ground state", "method": {"name": "optB86b-vdW", "program": "VASP 6.6.1", "in_general": "The crystal is relaxed with density functional theory in VASP, a plane-wave PAW code, using optB86b-vdW, a nonlocal van der Waals functional, with spin. DFT starts from a learned potential's guess (PET-MAD or PET-OMat) where that lies near the starting structure, and from the starting structure too where the guess goes far. A few collinear magnetic orders are tried wherever a moment survives, and the relaxation keeps the starting symmetry unless such an order lowers it. All this is at 0 K, for perfectly ordered crystals, without zero-point energy, spin–orbit coupling or a Hubbard U. VASP gives the energies, forces and stresses, and our own optimiser moves the atoms and the cell, with the stress corrected for the finite cutoff.", "caveats": ["This functional's exchange is a GGA's, which makes a magnetic insulator's gap far too narrow, or closes it. In our test rev-vdW-DF2 gave NiCl₂ 1.0 eV, where HSE06 gave 4.2."]}, "notes": ["This functional's exchange is a GGA's, which makes a magnetic insulator's gap far too narrow, or closes it. In our test rev-vdW-DF2 gave NiCl₂ 1.0 eV, where HSE06 gave 4.2."], "structure": {"origin_choice": 2, "cell": {"a": 8.284}, "sites": [["Co", "8a", 0.125, 0.125, 0.125], ["Cr", "16d", 0.5, 0.5, 0.5], ["O", "32e", 0.2606, 0.2606, 0.2606]], "relaxed_in": "optB86b-vdW", "starting_structure": "a measured one from the Crystallography Open Database", "before_relaxation": {"space_group": "Fd-3m", "origin_choice": 2, "cell": {"a": 8.335}, "sites": [["Co", "8a", 0.125, 0.125, 0.125], ["Cr", "16d", 0.5, 0.5, 0.5], ["O", "32e", 0.261, 0.261, 0.261]]}}, "values": {"volume_Å3_per_atom": 10.15, "density_g_per_cm3": 5.3, "formation_energy_eV_per_atom": -1.792, "band_gap_eV": 0.4, "least_direct_gap_eV": 0.45, "magnetic_order": "ferrimagnetic", "net_spin_moment_μB_per_formula_unit": 0.0, "largest_atomic_spin_moment_μB": 2.3}, "measured": ["Measured at an unlisted temperature: a = 8.335 Å (Polyhedron, 1986; COD 9013147). The relaxed volume is 1.8% smaller. In the measured cell, the relaxed fractional coordinates put every atom within 0.01 Å of its measured place."], "notes_on_the_results": {"notes": ["Relaxed CoCr₂O₄: space group Fd-3m, 14 atoms in the primitive cell, 10.15 Å³ per atom, 5.30 g/cm³", "Neighbours: Co has 4 O at 1.95 Å [CoO₄ tetrahedron]. Cr has 6 O at 1.99 Å [CrO₆ octahedron, angles 85 to 95°]. O has 1 Co at 1.95 Å and 3 Cr at 1.99 Å. The shortest Cr–Cr distance is 2.93 Å, Co–Cr 3.43 Å and Co–Co 3.59 Å.", "Formation energy: −1.792 eV per atom, from ferromagnetic hcp Co (space group P6_3/mmc), antiferromagnetic bcc Cr (space group Im-3m) and O₂ molecules.", "Magnetism: ferrimagnetic, with no net moment. Spins are opposed in half of the Cr–Cr pairs at 2.93 Å and in 3/4 of the Co–Cr pairs at 3.43 Å. The moments within atomic spheres, whose radii are about 0.4 of each atom's shortest bond and so grow with it, are Co 2.21; Cr 2.30 and −2.27; O 0.06 μB.", "This is the lowest state found from 11 collinear starts. On the structure relaxed from parallel spins, rougher runs with fewer k-points give the states these energies in meV per Co or Cr atom, by the share of pairs that are opposed: Co opposed to Cr (none of Cr–Cr at 2.95 Å, all of Co–Cr at 3.46 Å and none of Co–Co at 3.62 Å), −154; this order (half of Cr–Cr at 2.95 Å, 3/4 of Co–Cr at 3.46 Å and none of Co–Co at 3.62 Å), −148; 2/3 of Cr–Cr at 2.95 Å, half of Co–Cr at 3.46 Å and all of Co–Co at 3.62 Å, −128; parallel, 0. With each relaxed and with the full k-points, this state lies 162 meV per Co or Cr atom below parallel spins. The order that is lowest in the list ends 1.6 meV per Co or Cr atom above this one. The list leaves out further states, from −126 up.", "This order strains the crystal by up to 1.6% and shifts atoms by up to 0.01 Å, which is averaged out in the structure above.", "Band gap (optB86b-vdW): 0.40 eV, indirect, from a point near k = (0.78, 0.41, 0.11) to X. Both edges belong to the spin of the negative moments. The least direct gap within one spin is 0.45 eV, at X. Here k is in the reciprocal axes of the conventional cell."]}, "run_times": {"this_calculation": ["VASP, optB86b-vdW single point, 17 runs (14 atoms): from 44 s (4×4×4 k-mesh, light settings) to 2.8 min (5×5×5 k-mesh, spin-polarised) on 16 vCPUs, summing to 27 min.", "VASP, optB86b-vdW single point, 2 runs (28 atoms, 32 k-points, spin-polarised, light settings): 5.1 to 15 min each on 32 vCPUs (AMD EPYC).", "The learned potential PET-OMat, finite-difference Hessian to precondition DFT's relaxation, 4 runs: from 5 s (14 atoms) to 8 s (28 atoms) on 4 vCPUs (AMD EPYC), summing to 23 s.", "VASP, optB86b-vdW relaxation, 3 runs (14 atoms, 4×4×4 k-mesh, spin-polarised): from 2.9 min (3 steps) to 5.3 min (4 steps) on 16 vCPUs, summing to 12 min.", "VASP, optB86b-vdW relaxation (28 atoms, 36 k-points, spin-polarised, 4 steps): 9.9 min on 32 vCPUs (AMD EPYC).", "VASP, optB86b-vdW single point with band energies (14 atoms, 5×5×5 k-mesh, bands at 144 k-points, spin-polarised): 13 min on 16 vCPUs (AMD EPYC).", "Together these used 30 vCPU-hours."]}}